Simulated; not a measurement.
{"formula": "RhPd2Ag", "space_group": "R-3m", "property": "optical response and colour of a metal", "method": {"name": "r²SCAN", "program": "dft", "known_error": "In our tests on 21 metals, its reflectance near 633 nm missed the measured one by 4 percentage points in the median, but by 19 to 28 in copper, TiN and AuAl₂, and in an earlier test by 38 in VN."}, "notes": ["The spectrum is that of independent particles, without local fields or spin–orbit coupling. The free electrons' damping isn't calculated, but taken as 0.1 eV. The transitions between bands are smeared by 0.1 eV, and their lifetimes, which would smooth peaks and dips, are left out.", "A reflectance is a flat surface's at normal incidence, and the colour is that of its mirror reflection in daylight. They and ε are means over polarisations. The film is free-standing and has that mean ε, and the sunlight is AM1.5G. The sphere is far smaller than the wavelength, and a value for a range is a mean over photon energy.", "r²SCAN puts the filled d bands of Ag too high, so any transitions from them begin too low, in a true metal by some tenths of an eV. These are the figures of the magnetic order that is given, and can change much with that order. The plasma energy and colour can be far off if the moments are false.", "The lowest plasmon is taken as the first energy at which ε₁ rises through zero with an ε₂ under 2, or under 5 if that zero is sharp. The strongest peak of energy loss can lie far higher. Over 8 eV ε₁ often grazes zero, so the plasmon can be many eV wide, and another zero could have counted. Its energy hasn't been tested against measurement.", "The remaining notes are on the crystal's structure and ground state.", "r²SCAN can give a metal moments that are too large, or that the real one lacks, and can choose the wrong order."], "caution": "The crystal's structure or ground state is in some doubt; see the notes after the results.", "values": {"unscreened_plasma_energy_of_free_electrons_eV": 6.28, "least_unscreened_plasma_energy_over_polarisations_eV": 5.59, "polarisation_of_plasmon_and_onset": "across c", "lowest_plasmon_eV": 22.64, "interband_onset_eV": null, "reflectance_percent": {"450 nm": 62, "550 nm": 68, "633 nm": 69, "650 nm": 70}, "permittivity_at_633_nm": {"ε1": -14, "ε2": 21}, "interband_ε2": {"0.5 eV": 92, "0.75 eV": 71, "1 eV": 44, "1.25 eV": 30, "1.5 eV": 25, "2 eV": 20, "3 eV": 12, "5 eV": 4.7}, "plasmonic_quality_−ε1/ε2_at_633_nm": 0.67, "colour_CIELAB": {"L*": 86, "a*": 0, "b*": 5, "C*": 5}, "sunlight_absorbed_by_an_opaque_piece_percent": 27, "daylight_through_a_10_nm_film_percent": 22, "width_of_hyperbolic_range_eV": 0.0, "absorption_of_a_small_sphere_in_water_um2_per_um3": {"400 to 700 nm": 15, "700 to 1350 nm": 3.4}, "mean_interband_ε2_from_800_to_2500_nm": 50}, "structure": {"cell": {"a": 2.777, "c": 27.367}, "sites": [["Rh", "3a", 0, 0, 0], ["Pd", "6c", 0, 0, 0.2526], ["Ag", "3b", 0, 0, 0.5]], "relaxed_in": "r²SCAN", "starting_structure": "a calculated one from the Alexandria database"}, "ground_state": {"method": "r²SCAN", "program": "dft", "energy_above_hull_meV_per_atom": 78, "magnetic_order": "ferromagnetic"}, "notes_on_the_results": {"notes": ["The free electrons' plasma energy is 6.28 eV (6.6 across c and 5.6 along c). The plasmon is given for light polarised across c, where the crystal conducts best. That polarisation's ε₁ first rises through zero at 7.59 eV, but with an ε₂ of 2.2 that is too damped to count as a plasmon. With such a loss a zero counts only if its width is under a fifth of its energy, and this one's width is 4.71 eV. The lowest zero that is sharp, or has little loss, is the plasmon at 22.64 eV. By axis, the lowest plasmons are: none under 8 eV (a zero at 7.59 eV is too damped) across c and 7.84 eV along c.", "For light polarised across c, the ε₂ of the transitions between bands is already over 1 at 0.3 eV, the lowest energy that is looked at, so no onset is given. A clear window, in which it stays under 1 just above the plasmon, is looked for only where the plasmon lies under 5 eV.", "At 633 nm, depending on the polarisation, it reflects 68% across c and 72% along c, a contrast of 4 points.", "The absorption of a small sphere of it in water has no strong, clear peak between 0.5 and 5 eV, but rises to 113 μm² per μm³ by 5 eV. The sphere's plasmon needs ε₁ near −3.5 and a small ε₂.", "From 7.60 eV to 7.83 eV, ε₁ is negative for one polarisation and positive for another. But to count as hyperbolic it has to be larger in size than ε₂ in both, and no such range is 0.05 eV wide. Within that stretch it comes nearest at 7.72 eV, where ε is 0.11 + 2.2i across c and −0.10 + 2.0i along c.", "The remaining notes are on the crystal's structure and ground state.", "The ground state leaves out spin–orbit coupling, which is strong on Rh, and can change or remove the moments, and with them the order and any gap."]}, "run_times": {"this_property": ["r²SCAN single point with independent-particle optics (4 atoms, 3,456 k-points, 75 bands, k·p interpolation between the k-points, spin-polarised): 2.9 min on 4 vCPUs (Intel Xeon)."]}}